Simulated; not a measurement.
{"material": "amorphous Si₈₃La₁₇ oxide", "nominal_atomic_percent": {"La": 5.83, "O": 65.69, "Si": 28.47}, "how_its_cells_were_made": "The learned potential PET-MAD-S 1.6 cooled 6 melts of about 102 atoms (starting temperature 3900 to 4300 K) at 85 to 96 K/ps, with its pressure corrected to DFT's, to 45% of their starting temperature, and then to 300 K in a few ps. VASP, in r²SCAN+rVV10 without spin, then relaxed each glass's atoms and volume at 0 K. Springs kept the hot anions from pairing. So fast a quench leaves more disorder than a real glass has, and the composition may really crystallise or unmix.", "cell": "Number 3 of 6. One cell's values scatter about the glass's.", "atoms_in_the_cell": {"La": 6, "O": 67, "Si": 29}, "structure": {"method": "A learned potential's quench, last relaxed in r²SCAN+rVV10 by our DFT code.", "cubic_cell_side_angstrom": 11.373, "positions_angstrom": {"La": [[6.02, 0.02, 5.21], [0.86, 8.18, 1.17], [9.56, 6.25, 8.88], [8.34, 2.78, 9.61], [3.29, 0.36, 2.13], [0.34, 0.8, 10.22]], "O": [[10.18, 9.94, 2.79], [0.19, 7.04, 2.95], [5.24, 5.21, 9.63], [6.81, 8.79, 6.11], [0.08, 6.73, 10.43], [6.54, 5.16, 0.57], [4.36, 9.09, 6.93], [8.52, 6.24, 1.82], [3.92, 1.96, 8.86], [0.4, 6.21, 5.52], [6.97, 6.05, 4.03], [6.2, 0.09, 1.25], [9.31, 8.76, 9.67], [2.0, 2.34, 2.45], [9.03, 11.21, 4.86], [9.0, 9.66, 7.16], [9.87, 2.06, 11.13], [4.39, 11.11, 3.82], [9.66, 5.6, 4.1], [6.77, 1.8, 4.06], [9.29, 2.42, 4.62], [7.93, 9.57, 0.53], [0.67, 5.77, 8.08], [3.05, 8.37, 1.53], [11.0, 0.58, 1.32], [10.05, 11.23, 9.01], [2.6, 0.36, 10.76], [2.18, 10.15, 8.24], [6.68, 0.59, 10.05], [2.73, 5.21, 6.47], [5.86, 6.99, 7.81], [0.78, 9.7, 10.5], [7.17, 2.52, 0.19], [2.34, 5.34, 10.11], [8.99, 8.59, 4.74], [7.96, 3.94, 2.93], [4.04, 4.5, 0.48], [11.29, 8.91, 8.14], [0.49, 3.74, 6.44], [5.63, 8.94, 1.7], [6.84, 9.4, 9.49], [4.75, 6.66, 2.73], [7.77, 7.16, 10.77], [8.74, 7.05, 6.96], [4.94, 7.16, 5.31], [11.29, 0.68, 3.95], [2.32, 2.84, 10.73], [4.66, 1.71, 0.06], [1.58, 1.75, 7.77], [10.84, 3.14, 1.97], [10.66, 2.75, 8.63], [4.61, 4.72, 4.59], [8.95, 4.89, 10.81], [7.54, 4.86, 8.42], [1.46, 4.61, 1.15], [8.75, 1.53, 2.26], [6.6, 0.01, 7.52], [4.63, 10.56, 9.1], [3.69, 0.28, 6.86], [4.78, 7.03, 0.12], [0.77, 4.52, 3.66], [2.12, 7.74, 9.14], [7.52, 10.08, 3.11], [3.62, 2.76, 6.25], [1.35, 10.35, 2.36], [5.25, 4.55, 7.12], [10.78, 1.3, 6.42]], "Si": [[9.92, 9.75, 8.47], [5.35, 6.12, 4.13], [2.52, 4.33, 11.35], [1.11, 5.24, 6.57], [6.24, 10.83, 8.95], [1.0, 3.57, 2.36], [4.04, 4.34, 6.07], [5.15, 5.48, 11.21], [11.36, 11.08, 2.66], [4.51, 7.76, 1.55], [3.71, 10.29, 7.8], [8.0, 5.79, 0.34], [6.24, 1.27, 0.11], [10.02, 1.92, 1.34], [11.27, 5.88, 3.99], [8.96, 9.92, 3.85], [1.25, 9.12, 9.08], [0.13, 2.44, 7.32], [8.09, 2.44, 3.48], [3.19, 1.73, 7.41], [6.04, 5.41, 8.23], [10.1, 1.09, 4.98], [8.3, 5.48, 3.25], [6.82, 10.0, 1.64], [5.48, 7.96, 6.58], [7.9, 8.76, 10.5], [1.31, 6.38, 9.48], [3.42, 1.66, 10.39], [8.42, 8.43, 6.27]]}}, "density": {"method": "The volume that VASP's r²SCAN+rVV10 gave after the learned potential's quench.", "known_error": "It was 4% from the measured density (root mean square) in 45 oxide glasses and dense films.", "g_per_cm3": 3.07}, "thermal_conductivity": {"method": "Calculated by the harmonic theory of Allen and Feldman, in r²SCAN+rVV10 without spin, by our plane-wave PAW DFT code. That relaxed the cell's atoms again at its volume, to 0.003 eV/Å, and found its force constants by perturbation theory, at 500 eV and Γ. They were interpolated to 4×4×4 wavevectors, with the long-ranged forces of the Born charges. A mode's diffusivity sums its couplings to the others by the heat flux, and we gave that sum's delta function a Gaussian's standard deviation of 1.4 meV, which is four spacings of the lower half of the modes. The modes have Bose–Einstein statistics, and the structure is frozen at every temperature. Anharmonicity, the long free paths of sound waves, any electrons' heat and a film's interfaces are left out.", "known_error": "It usually reads low, and it failed its check on films. For about 55 bulk oxide glasses at room temperature, it gave a median 0.8 of the measured value, and 0.65 to 1.1 for eight in ten. About a quarter of those were measured as diffusivities, which we multiplied by our own heat capacities. For 19 oxide and nitride films the median was 0.8 too, but that range was 0.5 to 1.6, and it predicted the changes between one laboratory's films no better than assuming none. In–Zn and In–Ga–Zn oxides read 0.45 to 0.75, and no oxide of Hf or Zr could be checked. Other temperatures are nearly unchecked, and the cold values can be much lower still, as Si₃N₄'s was at 100 K.", "cautions": ["Some of these results are doubtful; see the notes after them."], "at_300_k_w_per_m_k": 0.757, "along_x_y_and_z_at_300_k_w_per_m_k": [0.77, 0.702, 0.798], "by_temperature_w_per_m_k": {"100 K": 0.38, "150 K": 0.523, "200 K": 0.625, "250 K": 0.7, "300 K": 0.757, "400 K": 0.837, "500 K": 0.888, "600 K": 0.922}, "notes_on_the_results": {"cautions": ["In this cell, some interpolated modes away from Γ are imaginary, and are left out."]}}, "dielectric_response": {"method": "Perturbation theory in r²SCAN+rVV10 by our DFT code, on a shifted 2×2×2 mesh, with the ions' part from the harmonic modes at Γ. One soft mode can dominate that part in a cell.", "known_error": "These weren't themselves checked against measurements. In 356 oxide cells both constants were a median 2% above those of a method in VASP, whose static constant erred by about 25% against measured oxides. That one was 1.6 to 1.8 times too high for five of nine films with much La or Zr, and only 0.4 to 0.6 of the four highest measured constants, those of Nb₂O₅, SrTa₂O₆, LaLuO₃ and a bismuth borate.", "electronic_dielectric_constant": 2.52, "static_dielectric_constant": 6.43, "mean_born_charges_e": {"La": 3.85, "O": -1.76, "Si": 3.26}}, "run_times": ["r²SCAN+rVV10 relaxation, perturbation theory with a field and Allen–Feldman sums in our DFT code (102 atoms): 578 s on 16 vCPUs (AMD EPYC)."]}